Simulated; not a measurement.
{"formula": "LiCrO2", "space_group": "R-3m", "property": "effective masses", "method": {"name": "r²SCAN+U without spin–orbit coupling or phonons, as the bare bands' conductivity masses, averaged over each edge's carriers at 300 K", "program": "The DFT code and BoltzTraP2 26.3.1"}, "notes": ["A carrier's mass is the harmonic mean over directions.", "The distance to the next band is the least at one k-point, among the states within 0.1 eV of the edge.", "The masses are averaged over magnetic domains.", "The moments are held in their order, which a real crystal may have lost at 300 K. Another order, even of nearly the same energy, can halve or double a heavy mass.", "The magnetic cell is 4 times as large as the crystal's primitive cell. That folds the bands, so the next band can be the same one, brought from another wavevector.", "These masses can depend strongly on the U, and with the same U two codes differed by a quarter in one of our tests. Real carriers in such a crystal may hop as small polarons, which are left out.", "The remaining notes are on the crystal's structure and ground state.", "In our tests on oxides, the gap in r²SCAN with a U missed measured ones by 0.5 eV on average, and was about as often too wide as too narrow.", "r²SCAN+U can choose the wrong magnetic order, or give one to a crystal that really has none."], "caution": "Some of these results are doubtful; see the notes after them.", "structure": {"cell": {"a": 2.9, "c": 14.382}, "sites": [["Li", "3a", 0, 0, 0], ["Cr", "3b", 0, 0, 0.5], ["O", "6c", 0, 0, 0.2424]], "relaxed_in": "r²SCAN+U (U = 1 eV on Cr)", "starting_structure": "a measured one from the Crystallography Open Database"}, "values": {"electron_mass_mₑ": 4.0, "electron_masses_by_direction_mₑ": {"in the ab plane": 2.9, "along c": 14}, "electron_density_of_states_mass_mₑ": 11, "effective_density_of_conduction_states_at_300_K_per_cm3": 9.4e+20, "distance_to_the_next_conduction_band_of_its_spin_eV": 0.0, "hole_mass_mₑ": 3.7, "hole_masses_by_direction_mₑ": {"in the ab plane": 3.5, "along c": 4.1}, "hole_density_of_states_mass_mₑ": 5.0, "effective_density_of_valence_states_at_300_K_per_cm3": 2.8e+20, "distance_to_the_next_valence_band_of_its_spin_eV": 0.13}, "ground_state": {"method": "r²SCAN+U", "program": "dft", "energy_above_hull_meV_per_atom": 0, "magnetic_order": "antiferromagnetic"}, "notes_on_the_results": {"notes": ["The remaining notes are on the crystal's structure and ground state.", "A non-collinear magnetic order, of which none was calculated, is likely to be lower.", "In its magnetic order, a distortion strains the crystal by up to 0.3% and shifts atoms by up to 0.02 Å, which is averaged out in the structure that is given."], "on_the_method": {"known_error": "We have no test on magnets or on bands as narrow as its electrons' and holes', whose masses depend strongly on the functional and the U, and whose real carriers often hop as small polarons."}}, "run_times": {"this_property": ["r²SCAN+U single point with band energies, 6 runs (16 atoms, 400 k-points, spin-polarised): from 11 s (bands at 1 k-point) to 22 s (bands at 320 k-points) on 16 vCPUs (AMD EPYC), summing to 99 s.", "BoltzTraP2, band interpolation and Boltzmann transport (16 atoms, 18 bands, 539 irreducible k-points): 23 s on 4 vCPUs (AMD EPYC).", "Together these used 28 vCPU-minutes."]}}